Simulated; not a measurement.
{"formula": "Fe2RhPt5", "space_group": "Pbam", "property": "relaxed structure and formation energy", "method": {"name": "r²SCAN", "program": "our DFT code", "known_error": "On magnetic metals in our tests, it missed measured formation enthalpies by 0.08 eV per atom and volumes by 2% on average. Its competing phases and elements may have used any of our builds. Put on one zero, their energies agreed within 0.13 meV per atom in nine of ten, but about one magnetic run in fifty ended in another state."}, "notes": ["A learned potential took the relaxation's first steps, and DFT finished it. No distortion of lower symmetry was looked for, except any that an order of spins or orbitals brings, so the crystal may be unstable against one.", "The values with spin–orbit coupling rest on a further run, with no atom moved and the spins started along c. All the others leave it out. In our tests on six compounds, our DFT code and VASP differed by 0.01 eV per atom on average in the coupling's effect on the formation energy.", "The hull is built from a list of measured and predicted phases of these elements, in the same method. Most of those were relaxed by a learned potential and then loosely by DFT, which in a few left the potential's cell as it was.", "In our tests the cohesive energies of 22 transition metals missed by 0.4 eV per atom on average, and a compound carries its elements' errors in proportion.", "The states at the Fermi level are averaged over about 0.1 eV.", "A label such as Pt1 counts that element's sites, in the structure's order.", "The formation energy is relative to ferromagnetic bcc Fe, fcc Rh and fcc Pt.", "Our list of phases has no other structure of this formula, so none was compared.", "r²SCAN puts the magnetic metals Cr, Fe and Co too low in energy beside many of their compounds, so one that has been made can seem unstable, most of all where that element is among its competing phases. In our tests, the formation energies of CoSb, Co₂P, Zr₂Co, HfCo₂, FeGe, FeSi and Cr₃Si lay about 0.1 to 0.2 eV per atom above measured ones, but those of Pt's alloys with Cr or Fe (CrPt₃, FePt, FePt₃ and Fe₃Pt) lay about as far below.", "The magnetic orders were compared without spin–orbit coupling, which is strong on Rh, and can change which is lowest.", "r²SCAN can give a metal moments that are too large, or that the real one lacks, and can choose the wrong order."], "values": {"formation_energy_eV_per_atom": -0.283, "energy_above_hull_meV_per_atom": 1, "cohesive_energy_eV_per_atom": 5.68, "band_gap_eV": 0.0, "states_at_fermi_level_per_eV_per_atom": 0.63, "unenhanced_sommerfeld_coefficient_mJ_per_K2_per_mol_of_atoms": 1.49, "density_g_per_cm3": 17.03, "volume_Å3_per_atom": 14.51, "magnetic_order": "ferromagnetic", "kind_of_order_is_decided_in_this_method": true, "net_moment_μB_per_formula_unit": 9.67, "formation_energy_with_spin_orbit_eV_per_atom": -0.268, "band_gap_with_spin_orbit_eV": 0.0, "states_at_fermi_level_with_spin_orbit_per_eV_per_atom": 0.62, "dimensions_of_bonding": 3, "is_polar": false, "nearest_neighbours_Å": {"Fe–Pt": 2.7, "Fe–Rh": 2.71, "Pt–Pt": 2.73}, "neighbours": {"Fe": "10 Pt at 2.70 to 2.79 Å and 2 Rh at 2.71 Å [cuboctahedron]", "Rh": "4 Fe at 2.71 Å and 8 Pt (6 at 2.73 and 2 at 2.74 Å) [cuboctahedron]", "Pt1": "6 Pt (4 at 2.73 and 2 at 2.76 Å), 4 Fe at 2.74 Å and 2 Rh at 2.74 Å [cuboctahedron]", "Pt2": "4 Fe at 2.70 to 2.79 Å, 2 Rh at 2.73 Å and 6 Pt (4 at 2.73 and 2 at 2.76 Å) [cuboctahedron]", "Pt3": "7 Pt (2 at 2.73, 2 at 2.74 and 3 at 2.76 Å), 4 Fe (2 at 2.73 and 2 at 2.76 Å) and 1 Rh at 2.73 Å [cuboctahedron]"}, "shortest_distances_of_other_pairs_Å": {"Fe–Fe": 3.8, "Rh–Rh": 3.86}, "lowest_mixture_of_other_formulas": [{"formula": "FePt3", "space_group": "Pm-3m", "share_of_atoms": 0.5, "formation_energy_eV_per_atom": -0.297, "structure_is_from": "the Materials Project"}, {"formula": "FeRhPt2", "space_group": "P4/mmm", "share_of_atoms": 0.5, "formation_energy_eV_per_atom": -0.27, "structure_is_from": "OQMD"}], "energy_above_that_mixture_meV_per_atom": 1}, "structure": {"cell": {"a": 5.483, "b": 10.976, "c": 3.857}, "sites": [["Fe", "4g", 0.2439, 0.1229, 0], ["Rh", "2b", 0, 0, 0.5], ["Pt", "2d", 0, 0.5, 0.5], ["Pt", "4g", 0.2499, 0.8766, 0], ["Pt", "4h", 0.0028, 0.7511, 0.5]], "relaxed_in": "r²SCAN", "before_relaxation": {"source": "a calculated one from the Alexandria database", "space_group": "Pbam", "cell": {"a": 5.523, "b": 11.053, "c": 3.875}, "sites": [["Fe", "4g", 0.2455, 0.1234, 0], ["Rh", "2b", 0, 0, 0.5], ["Pt", "2d", 0, 0.5, 0.5], ["Pt", "4g", 0.2496, 0.8767, 0], ["Pt", "4h", 0.0021, 0.7511, 0.5]]}}, "run_times": {"relaxation_and_ground_state": ["The learned potential PET-OMat, first guess at the structure, which DFT may not use (16 atoms): 11 s on 4 vCPUs (AMD EPYC).", "Our DFT code, r²SCAN single point, 2 runs (16 atoms): 14 s (140 k-points, light settings) and 20 s (48 k-points, spin-polarised) on 4 vCPUs (AMD EPYC).", "Our DFT code, r²SCAN single point, 22 runs (spin-polarised): from 8 s (16 atoms, 140 k-points, light settings) to 83 s (64 atoms, 40 k-points, light settings) on 16 vCPUs, summing to 10 min.", "Our DFT code, r²SCAN relaxation, 4 runs (spin-polarised): from 23 s (16 atoms, 180 k-points, 4 steps) to 58 s (32 atoms, 96 k-points, 5 steps) on 16 vCPUs (AMD EPYC), summing to 2.3 min.", "Our DFT code, r²SCAN single point with band energies (16 atoms, 420 k-points, bands at 195 k-points, spin-polarised): 38 s on 16 vCPUs (AMD EPYC).", "Our DFT code, r²SCAN single point with density of states (16 atoms, 108 k-points, 864-point k-mesh for the density of states, spin-polarised): 35 s on 16 vCPUs (AMD EPYC).", "Our DFT code, r²SCAN+SOC single point with density of states (16 atoms, 108 k-points, 864-point k-mesh for the density of states): 1.8 min on 16 vCPUs (AMD EPYC).", "Together these used 4.1 vCPU-hours."]}}